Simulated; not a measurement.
{"material": "amorphous B₇₈N₂₂ at 2.094 g/cm³", "family": "covalent amorphous films", "design": {"base": "B", "second": "N", "second_percent": 22, "third": null, "third_percent": 0, "fourth": null, "fourth_percent": 0, "packing": 72}, "nominal_atomic_percent": {"B": 78.0, "N": 22.0}, "method": "One cell of this glass, which learned potentials quenched from the melt and DFT then relaxed. One cell's values scatter about the glass's. Springs hindered gas molecules from forming while it was hot, and where there is Si they also hinder any O from bonding to C or H. The density is an input. So fast a quench leaves far more dangling bonds than a real film has, and the composition may really crystallise or unmix. VASP then calculated the cells in r²SCAN+rVV10 at one k-point, without spin. A cell counts as relaxed if no force is over 0.15 eV/Å. A learned potential proposes how the ions follow a strain or a field, and directions in which it slides are pinned. That can leave one cell's modulus a fifth too high. The moduli are Voigt's averages, an upper bound. Neighbours are counted within 0.4 Å of the sum of their covalent radii but not across four-membered rings, and their means are over the atoms other than hydrogen. The mean bond length averages each kind of bond's median, and leaves out bonds to hydrogen. The formation energy is from the elements' crystals and molecules, whose runs had their own cutoff and k-meshes, with no correction. The electrons' responses are plain r²SCAN's. The spectrum is of independent electrons on a finer mesh, with the empty bands raised by HSE06's shift. The index is at 633 nm, from ε∞ in a finite field, with that spectrum's dispersion. A defect's absorption can pull a cell's index below √ε∞.", "check_against_measurements": {"summary": "Against measurements on deposited films, at their measured densities, this method's mean error, and its root-mean-square error in a change, were: Young's modulus 15% high and 31% (9 cases, and 4 with no value); index 31% high and 76% (10 cases, and 7 with no value); dielectric constant κ 4% low and 23% (13 cases, and 1 with no value). Over amorphous materials of all sorts, they were 1% high and 2% for 50 bond lengths, and 1% high and 13% for 53 coordination numbers. The index did no better than predicting no change. No formation energy or thermal conductivity was compared.", "properties": {"Young's modulus": {"bar": "missed, with an error in a change of 31%, against a bar of 22% and 143% for predicting no change", "least_change_taken_as_resolved": "37%"}, "dielectric constant κ": {"bar": "missed, with an error in a change of 23%, against a bar of 15% and 40% for predicting no change", "least_change_taken_as_resolved": "27%"}, "mean bond length": {"bar": "missed, with an error in a change of 2.7% among films, against a bar of 2% and 22% for predicting no change", "least_change_taken_as_resolved": "4%"}, "mean coordination number": {"bar": "missed, with an error in a change of 13% (15% among films), against a bar of 10% and 69% for predicting no change", "least_change_taken_as_resolved": "17%"}}, "failed": {"refractive index": "an error in a change of 76%, against a bar of 3.5% and 18% for predicting no change"}}, "caution": "Some of these results are doubtful; see the notes after them.", "atoms_in_the_cell": {"B": 78, "N": 22}, "density_g_per_cm3": 2.094, "youngs_modulus_gpa": 229.1, "mean_coordination": 4.5, "mean_bond_length_angstrom": 1.687, "formation_energy_ev_per_atom": -0.2, "pressure_gpa": -3.631, "bulk_modulus_gpa": 133.137, "shear_modulus_gpa": 94.419, "hse06_gap_between_levels_at_gamma_ev": 0.816, "failures": ["It gave no response to a field. Its ε∞ was very uneven or far too large, as a level in the gap can make it, and is left out."], "structure_from_the_learned_potential": {"cubic_cell_side_angstrom": 9.701, "positions_angstrom": {"B": [[4.562, 8.599, 0.755], [3.266, 6.054, 9.605], [4.099, 0.23, 4.085], [6.459, 6.25, 9.524], [2.862, 1.708, 2.538], [7.803, 3.305, 8.431], [6.58, 6.514, 4.877], [0.631, 9.105, 8.485], [3.351, 7.83, 9.476], [2.197, 8.411, 4.798], [5.452, 9.251, 5.936], [0.563, 8.56, 4.25], [8.949, 8.001, 0.451], [5.196, 5.788, 4.077], [4.762, 6.707, 7.254], [2.01, 6.855, 2.106], [6.483, 3.497, 6.052], [6.86, 1.409, 0.06], [4.947, 7.886, 8.734], [1.189, 6.731, 4.379], [3.346, 6.072, 6.532], [0.404, 9.239, 0.544], [7.485, 7.873, 7.44], [8.662, 9.358, 1.669], [9.091, 7.278, 4.817], [6.141, 7.78, 0.389], [9.476, 9.658, 3.224], [9.267, 4.798, 0.329], [0.41, 1.832, 3.202], [5.799, 4.906, 2.603], [0.059, 0.882, 1.637], [3.733, 3.877, 1.743], [2.572, 4.725, 7.291], [7.966, 2.866, 3.952], [8.585, 8.977, 4.734], [8.632, 8.783, 6.509], [1.869, 7.929, 3.298], [6.046, 2.535, 2.064], [9.558, 5.625, 4.815], [7.34, 0.803, 2.246], [1.838, 8.599, 9.464], [1.637, 6.224, 7.388], [1.701, 5.763, 0.712], [4.045, 5.298, 8.262], [0.528, 6.78, 6.116], [3.248, 5.568, 1.588], [5.755, 5.703, 8.128], [6.813, 4.932, 4.009], [0.341, 3.182, 5.328], [8.709, 4.843, 8.379], [1.831, 6.927, 8.971], [6.519, 8.846, 8.589], [7.538, 5.354, 2.315], [1.001, 8.506, 6.037], [2.411, 3.091, 6.865], [4.227, 1.474, 6.286], [5.755, 8.145, 7.141], [0.157, 5.122, 7.066], [7.494, 6.118, 8.125], [7.532, 7.709, 3.965], [5.46, 7.758, 2.02], [6.258, 6.231, 1.465], [6.469, 6.615, 6.664], [2.227, 1.699, 4.882], [0.863, 7.424, 0.709], [4.816, 0.34, 1.575], [8.112, 6.109, 3.905], [6.448, 1.427, 7.421], [2.182, 7.184, 5.931], [7.661, 7.591, 9.199], [5.648, 7.793, 3.818], [3.676, 7.212, 1.481], [4.515, 5.171, 5.456], [4.784, 6.276, 2.477], [8.341, 3.039, 1.37], [7.782, 9.186, 3.165], [1.335, 3.252, 1.244], [4.275, 3.793, 7.294]], "N": [[0.245, 9.173, 7.147], [5.158, 4.11, 6.171], [8.392, 4.525, 1.465], [1.824, 1.708, 3.525], [7.702, 2.569, 0.017], [9.317, 2.587, 4.21], [7.081, 3.66, 4.767], [7.464, 2.387, 2.578], [5.158, 3.627, 2.109], [2.725, 2.842, 1.575], [5.033, 8.925, 4.572], [6.016, 1.201, 1.337], [3.673, 2.456, 7.206], [1.532, 2.526, 5.855], [3.452, 1.027, 5.161], [7.0, 2.757, 7.284], [6.644, 0.616, 8.602], [3.957, 0.765, 2.713], [5.549, 0.943, 6.369], [0.167, 2.364, 1.632], [0.975, 4.49, 0.651], [0.003, 4.497, 5.758]]}}, "structure_relaxed_by_dft": {"cubic_cell_side_angstrom": 9.701, "positions_angstrom": {"B": [[4.514, 8.636, 0.745], [3.215, 6.026, 9.564], [4.262, 0.453, 4.041], [6.555, 6.228, 9.521], [2.847, 1.741, 2.51], [7.801, 3.389, 8.489], [6.494, 6.515, 4.877], [0.43, 8.749, 8.572], [3.327, 7.832, 9.499], [2.252, 8.316, 4.714], [5.519, 9.365, 5.918], [0.689, 8.579, 4.143], [8.959, 8.115, 0.323], [5.179, 5.717, 4.054], [4.684, 6.767, 7.26], [1.941, 6.649, 2.269], [6.457, 3.5, 6.087], [6.89, 1.434, 0.074], [4.887, 7.952, 8.721], [1.361, 6.906, 3.98], [3.339, 6.019, 6.523], [0.459, 9.2, 0.567], [7.396, 7.933, 7.406], [8.613, 9.3, 1.606], [9.369, 7.075, 4.48], [6.08, 7.759, 0.313], [9.459, 9.593, 3.196], [9.204, 4.836, 0.358], [0.426, 1.943, 3.21], [5.719, 4.854, 2.589], [9.676, 0.867, 1.723], [3.713, 3.871, 1.698], [2.526, 4.705, 7.336], [7.939, 2.829, 3.993], [8.729, 8.863, 4.73], [8.586, 8.776, 6.499], [2.467, 7.988, 3.157], [6.039, 2.497, 2.077], [9.12, 5.504, 5.229], [7.384, 0.802, 2.228], [1.84, 8.581, 9.544], [1.649, 6.175, 7.367], [1.654, 5.754, 0.724], [4.059, 5.279, 8.276], [0.558, 6.632, 6.047], [3.212, 5.564, 1.554], [5.721, 5.767, 8.148], [6.77, 4.876, 3.99], [0.31, 3.112, 5.401], [8.676, 4.939, 8.452], [1.855, 6.982, 8.941], [6.434, 8.888, 8.59], [7.525, 5.367, 2.307], [1.001, 8.461, 5.955], [2.412, 3.066, 6.911], [4.271, 1.551, 6.291], [5.678, 8.22, 7.123], [0.174, 5.12, 7.205], [7.476, 6.192, 8.075], [7.623, 7.638, 4.012], [5.421, 7.766, 2.017], [6.261, 6.207, 1.474], [6.411, 6.665, 6.651], [2.268, 1.735, 4.869], [0.845, 7.397, 0.717], [4.8, 0.369, 1.527], [8.052, 6.027, 4.02], [6.457, 1.492, 7.477], [2.134, 7.073, 5.823], [7.61, 7.661, 9.144], [5.892, 8.163, 3.65], [3.639, 7.312, 1.678], [4.456, 5.102, 5.428], [4.795, 6.219, 2.362], [8.345, 3.023, 1.439], [7.808, 9.136, 3.185], [1.304, 3.252, 1.238], [4.276, 3.787, 7.35]], "N": [[0.21, 8.942, 7.136], [5.13, 4.081, 6.189], [8.422, 4.51, 1.577], [1.82, 1.736, 3.517], [7.71, 2.617, 0.07], [9.295, 2.545, 4.268], [7.041, 3.615, 4.778], [7.454, 2.359, 2.624], [5.125, 3.574, 2.088], [2.688, 2.847, 1.537], [5.255, 9.186, 4.486], [6.051, 1.172, 1.35], [3.659, 2.446, 7.277], [1.547, 2.516, 5.87], [3.547, 1.16, 5.113], [6.995, 2.83, 7.355], [6.663, 0.649, 8.629], [3.979, 0.848, 2.663], [5.596, 1.036, 6.399], [0.155, 2.348, 1.687], [0.925, 4.49, 0.653], [9.596, 4.389, 5.915]]}}, "notes_on_the_results": {"known_limit": "A later test found that the cells of amorphous B₇₈N₂₂ at 2.094 g/cm³ (a packing of 72) have partly unmixed. On average, B is 95% of the atoms in a cell's richer half and 56% in the other, where a random mix would give about 85% and 71%. The means over the cells may therefore depend on their size, and needn't be a uniform film's. "}, "run_times": ["melt and quenches on learned NEPs in LAMMPS, and an anneal on PET-MAD-S 1.6, 6 runs (100 atoms): 4,740 to 4,944 s each on 4 vCPUs (AMD EPYC).", "r²SCAN+rVV10 relaxation in VASP, 5 runs (100 atoms): 334 to 574 s each on 16 vCPUs (AMD EPYC).", "r²SCAN response to a field in VASP, with no result: 3,418 s on 16 vCPUs (AMD EPYC).", "r²SCAN+rVV10 elastic constants in VASP, 5 runs (100 atoms): 503 to 1,050 s each on 16 vCPUs (AMD EPYC, Intel Xeon).", "HSE06 levels in VASP, 4 runs (100 atoms): 46 to 73 s each on 16 vCPUs (AMD EPYC, Intel Xeon).", "r²SCAN optical spectrum in VASP, 4 runs (100 atoms): 182 to 330 s each on 16 vCPUs (AMD EPYC).", "r²SCAN response to a field in VASP, 3 runs (100 atoms): 569 to 1,330 s each on 16 vCPUs (AMD EPYC, Intel Xeon).", "r²SCAN+rVV10 force constants in VASP, with no result: 187 s on 16 vCPUs (Intel Xeon).", "r²SCAN+rVV10 force constants in VASP, 2 runs (100 atoms): 360 to 481 s each on 16 vCPUs (Intel Xeon)."]}